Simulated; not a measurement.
{"formula": "La6SiSb2Te3", "space_group": "C2/m", "property": "Bader charges", "method": {"name": "r²SCAN+rVV10, with Bader's analysis of the density", "program": "our DFT code", "known_error": "In our tests on over 100 crystals, our DFT code's and VASP's mean charges of an element differed by 0.01 e in the median, and by about 0.3 e at most, in perchlorates, where our DFT code's match a calculation with all the electrons."}, "notes": ["A Bader charge is not an oxidation state: in a salt it's usually smaller, and in an alloy it also counts how the atoms share the space.", "Our own script averages the atoms' charges, and gives any maximum of the density on a bond between two like atoms of a non-metal or metalloid to those atoms.", "Electrons between the atoms, as in an electride, count as an atom's unless the density has a maximum there.", "The values leave out spin–orbit coupling."], "values": {"mean_charges_e": {"La": 1.56, "Si": -1.96, "Sb": -1.67, "Te": -1.36}, "mean_basin_volumes_Å3": {"La": 24.5, "Si": 38.5, "Sb": 43.6, "Te": 43.9}}, "structure": {"cell": {"a": 19.926, "b": 4.551, "c": 9.17, "beta": 103.49}, "sites": [["La", "4i", 0.1573, 0, 0.0829], ["La", "4i", 0.1677, 0, 0.579], ["La", "4i", 0.4996, 0, 0.7715], ["Si", "2a", 0, 0, 0], ["Sb", "4i", 0.3335, 0, 0.6661], ["Te", "2c", 0, 0, 0.5], ["Te", "4i", 0.3305, 0, 0.1656]], "relaxed_in": "r²SCAN+rVV10", "starting_structure": "a calculated one from the Alexandria database"}, "ground_state": {"method": "r²SCAN+rVV10", "program": "our DFT code", "energy_above_hull_meV_per_atom": 7, "magnetic_order": "none"}, "run_times": {"this_property": ["Our DFT code, r²SCAN+rVV10 single point with Bader charges (12 atoms, 240 k-points): 28 s on 16 vCPUs (AMD EPYC)."]}}